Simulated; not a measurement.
{"material": "amorphous Al₁O₁.₀₉N₀.₂₇ on Si₃Ge", "family": "amorphous insulators on silicon, germanium and other cubic channels", "design": {"channel": "Si3Ge", "host": "Al", "guest": null, "share": 0.3, "nitrogen": 0.2}, "what": "one periodic stack of amorphous Al₁O₁.₀₉N₀.₂₇ and Si₃Ge(001), with two interfaces", "formula": "Al62Ge24N20O79Si64", "method": "A stack is periodic, with two abrupt interfaces on Si₃Ge(001), and has no native oxide, interlayer, hydrogen or fixed charge. The insulator has just enough extra anions to take the electrons of the faces' cut bonds. The channel is an unstrained, ordered cell of eight atoms, and not a random alloy. The insulator was melted and quenched between the faces by the learned potential PET-MAD, with every mass set to 25 u, under restraints that keep the channel whole, its back bonds free of anions, the anions apart and the film unpolarised. Then r²SCAN relaxed it for up to about eight steps at one k-point, with the channel's inner planes held, and lined up the two sides by the potentials at their atoms. The insulator's edges are medians over 6 cells of the glass alone, which PET-MAD quenched and r²SCAN relaxed. They are from PBE0 with 1/ε∞ of exact exchange, in one snapshot of PET-MAD's zero-point and 300 K vibrations. The channel's edges are HSE06's at r²SCAN's lattice, with the valence edge raised as spin–orbit coupling raises r²SCAN's. The code is our DFT code, but for the channel's lattice and spin–orbit shift and the glass's ε∞, which are VASP's.", "check_against_measurements": {"summary": "This method failed its check, against internal photoemission from one group on 12 channels and photoemission from seven groups on silicon. Between channels, a change in the insulator's conduction edge over the channel's valence edge was 0.68 eV off (root mean square), where 0.5 was allowed and predicting no change gives 0.70. A change of insulator was 0.69 eV off for electrons, against 0.64, and 0.87 for holes, against 0.92. Without silica, both were about twice as far off as predicting no change. Against internal photoemission, the conduction edges of insulators other than silica lay 0.5 eV too low on silicon, on average, and 0.5 eV too high on germanium. Barriers for holes were 0.7 eV too high on average, and Al₂O₃'s and HfO₂'s on silicon 0.9 to 2.3 eV too high. Nine of the alloy channels weren't compared, SiGe among them. The channel's gap, which the barrier for electrons subtracts, is unchecked, as are the density, the permittivity and the bonds.", "properties": {}}, "caveats": ["The potential feels no long-range field, and it sets where the ions near the interface end up, and so the interface's dipole. Melting eight pairs again in r²SCAN moved their mean barriers by up to 0.7 eV, and the standard errors leave that out.", "A stack has a gap if r²SCAN gives it over 0.3 eV at its one k-point. The others are averaged in, and the mean is unsound if they are the majority.", "By our own rule, a cell is partly crystallised if its cations' strongest Bragg peak is over half a perfect crystal's. Glassy ones have 0.15 to 0.4 of it, and some lie between.", "The hybrid's gaps of these glasses can miss those of real films by about 2 eV either way. Silica's is 9.9 eV against a measured 8.9 (Afanas'ev and Stesmans, 2000)."], "against_photoemission": "This very pair wasn't compared. In the check's Al₂O₃ on Si, the insulator's conduction edge over the channel's valence edge is 1.37 eV below the median of 4 series of measurements (whose values span 0.6 eV), and the barrier for holes is 1.87 eV above the median of 6 series of measurements (whose values span 1.0 eV). Nitrogen moves the valence edge, and this design may miss by another amount.", "this_stack": {"electron_barrier_ev": null, "hole_barrier_ev": null, "r2scan_gap_at_one_k_point_ev": 0.352}, "mean_of_all_stacks": {"electron_barrier_ev": null, "hole_barrier_ev": null, "percent_with_a_gap": 70.0}, "partly_crystallised": false, "strongest_bragg_peak_of_the_cations": 0.205, "mean_atom_of_the_channel_faces": {"bonds_to_insulator_anions": 1.875, "bonds_to_insulator_cations": 0.125, "bonds_along_the_face": 0.125, "share_with_under_four_bonds": 0.0}, "largest_force_left_ev_angstrom": 0.068, "quench_ps": 13.8, "structure_from_learned_potential": {"lattice_angstrom": [[10.99, 0.0, 0.0], [0.0, 10.99, 0.0], [0.0, 0.0, 32.028]], "sites_fractional": [["Si", 0.9917, 0.9837, 0.4208], ["Si", 0.2729, 0.2502, 0.4292], ["Si", 0.038, 0.5528, 0.4441], ["Si", 0.2468, 0.737, 0.4368], ["Si", 0.5471, 0.0433, 0.4289], ["Si", 0.7033, 0.2081, 0.4363], ["Si", 0.5227, 0.5198, 0.4297], ["Si", 0.7265, 0.7284, 0.4309], ["Ge", 0.1161, 0.3774, 0.3962], ["Si", 0.3882, 0.1227, 0.3853], ["Ge", 0.1344, 0.8621, 0.3854], ["Si", 0.3758, 0.6271, 0.3884], ["Ge", 0.6256, 0.3657, 0.3899], ["Si", 0.8694, 0.1345, 0.3892], ["Ge", 0.6282, 0.8781, 0.3876], ["Si", 0.89, 0.6338, 0.3914], ["Si", 0.9979, 0.2558, 0.3464], ["Ge", 0.255, 0.999, 0.3437], ["Si", 0.0007, 0.749, 0.3426], ["Ge", 0.2473, 0.4974, 0.3467], ["Si", 0.5024, 0.2525, 0.3425], ["Ge", 0.7539, 0.004, 0.3435], ["Si", 0.4978, 0.7524, 0.3445], ["Ge", 0.7591, 0.4993, 0.3472], ["Si", 0.1236, 0.1264, 0.3003], ["Si", 0.3764, 0.3736, 0.3003], ["Si", 0.1236, 0.6264, 0.3003], ["Si", 0.3764, 0.8736, 0.3003], ["Si", 0.6236, 0.1264, 0.3003], ["Si", 0.8764, 0.3736, 0.3003], ["Si", 0.6236, 0.6264, 0.3003], ["Si", 0.8764, 0.8736, 0.3003], ["Si", 0.9986, 0.0014, 0.2583], ["Si", 0.2514, 0.2486, 0.2583], ["Si", 0.9986, 0.5014, 0.2583], ["Si", 0.2514, 0.7486, 0.2583], ["Si", 0.4986, 0.0014, 0.2583], ["Si", 0.7514, 0.2486, 0.2583], ["Si", 0.4986, 0.5014, 0.2583], ["Si", 0.7514, 0.7486, 0.2583], ["Ge", 0.1236, 0.3736, 0.2154], ["Si", 0.3764, 0.1264, 0.2154], ["Ge", 0.1236, 0.8736, 0.2154], ["Si", 0.3764, 0.6264, 0.2154], ["Ge", 0.6236, 0.3736, 0.2154], ["Si", 0.8764, 0.1264, 0.2154], ["Ge", 0.6236, 0.8736, 0.2154], ["Si", 0.8764, 0.6264, 0.2154], ["Si", 0.9986, 0.2486, 0.1716], ["Ge", 0.2514, 0.0014, 0.1716], ["Si", 0.9986, 0.7486, 0.1716], ["Ge", 0.2514, 0.5014, 0.1716], ["Si", 0.4986, 0.2486, 0.1716], ["Ge", 0.7514, 0.0014, 0.1716], ["Si", 0.4986, 0.7486, 0.1716], ["Ge", 0.7514, 0.5014, 0.1716], ["Si", 0.1236, 0.1264, 0.1287], ["Si", 0.3764, 0.3736, 0.1287], ["Si", 0.1236, 0.6264, 0.1287], ["Si", 0.3764, 0.8736, 0.1287], ["Si", 0.6236, 0.1264, 0.1287], ["Si", 0.8764, 0.3736, 0.1287], ["Si", 0.6236, 0.6264, 0.1287], ["Si", 0.8764, 0.8736, 0.1287], ["Si", 0.003, 0.9963, 0.0871], ["Si", 0.2569, 0.2451, 0.0855], ["Si", 0.9968, 0.5008, 0.0862], ["Si", 0.2558, 0.7497, 0.0872], ["Si", 0.5008, 0.9962, 0.0857], ["Si", 0.7567, 0.2473, 0.0864], ["Si", 0.4981, 0.501, 0.0875], ["Si", 0.7557, 0.7482, 0.0863], ["Ge", 0.1235, 0.3712, 0.045], ["Si", 0.3791, 0.1159, 0.0415], ["Ge", 0.1314, 0.8727, 0.0446], ["Si", 0.383, 0.631, 0.0442], ["Ge", 0.624, 0.3745, 0.0464], ["Si", 0.8909, 0.1264, 0.0442], ["Ge", 0.6316, 0.8712, 0.0425], ["Si", 0.8841, 0.635, 0.0418], ["Si", 0.0349, 0.222, 1.0], ["Ge", 0.2378, 0.0029, 0.993], ["Si", 0.0187, 0.753, 0.9983], ["Ge", 0.2117, 0.5439, 0.0072], ["Si", 0.5176, 0.2348, 0.0039], ["Ge", 0.7384, 0.03, 0.0005], ["Si", 0.5248, 0.7319, 0.9999], ["Ge", 0.7439, 0.5097, 0.002], ["O", 0.9776, 0.8587, 0.5222], ["O", 0.353, 0.8798, 0.6922], ["O", 0.3342, 0.4327, 0.6789], ["Al", 0.4799, 0.9901, 0.5832], ["O", 0.8754, 0.3997, 0.5505], ["Al", 0.5871, 0.4772, 0.5965], ["O", 0.721, 0.3419, 0.7344], ["O", 0.3648, 0.3561, 0.4431], ["O", 0.6044, 0.8935, 0.8889], ["Al", 0.4668, 0.7245, 0.5828], ["Al", 0.6147, 0.6532, 0.6705], ["O", 0.4547, 0.2637, 0.5188], ["N", 0.4504, 0.2961, 0.9618], ["Al", 0.213, 0.6075, 0.5235], ["O", 0.8881, 0.8864, 0.4352], ["Al", 0.2148, 0.851, 0.8903], ["O", 0.2575, 0.5319, 0.8812], ["N", 0.2729, 0.4513, 0.5284], ["O", 0.0625, 0.025, 0.4619], ["O", 0.5305, 0.5878, 0.7149], ["O", 0.2575, 0.1704, 0.4765], ["O", 0.7725, 0.1065, 0.8642], ["O", 0.9736, 0.4895, 0.6268], ["Al", 0.8544, 0.5786, 0.6505], ["O", 0.242, 0.2201, 0.7752], ["O", 0.3887, 0.0014, 0.7638], ["O", 0.8614, 0.8276, 0.8906], ["O", 0.5917, 0.2162, 0.8909], ["Al", 0.3925, 0.1154, 0.505], ["Al", 0.7172, 0.3704, 0.677], ["Al", 0.7213, 0.2733, 0.863], ["O", 0.4178, 0.8582, 0.6178], ["O", 0.6308, 0.6183, 0.425], ["Al", 0.3859, 0.8574, 0.5172], ["N", 0.6892, 0.5088, 0.6433], ["Al", 0.9299, 0.1544, 0.8645], ["Al", 0.0176, 0.8779, 0.6366], ["N", 0.8814, 0.3169, 0.8765], ["O", 0.1862, 0.9495, 0.8501], ["O", 0.3529, 0.724, 0.7645], ["O", 0.0071, 0.0606, 0.9033], ["N", 0.0708, 0.6246, 0.5554], ["Al", 0.7889, 0.8453, 0.6919], ["O", 0.0058, 0.2588, 0.4865], ["O", 0.982, 0.7151, 0.6245], ["Al", 0.8719, 0.2759, 0.5116], ["Al", 0.2499, 0.3649, 0.8672], ["O", 0.653, 0.3345, 0.5755], ["N", 0.1369, 0.1304, 0.9762], ["N", 0.1188, 0.3637, 0.8369], ["O", 0.698, 0.6321, 0.8796], ["Al", 0.2682, 0.0965, 0.7396], ["Al", 0.9079, 0.9428, 0.9267], ["O", 0.0931, 0.2823, 0.6745], ["Al", 0.1436, 0.5863, 0.9217], ["Al", 0.6139, 0.3439, 0.7751], ["O", 0.7951, 0.5482, 0.7744], ["Al", 0.3922, 0.4032, 0.4947], ["Al", 0.4954, 0.9268, 0.6683], ["Al", 0.3856, 0.2895, 0.7885], ["O", 0.8804, 0.4582, 0.6948], ["O", 0.1694, 0.9448, 0.6175], ["N", 0.1505, 0.9667, 0.7532], ["Al", 0.2592, 0.8306, 0.6476], ["O", 0.4302, 0.4336, 0.6013], ["O", 0.4636, 0.8069, 0.9633], ["O", 0.1044, 0.7304, 0.8894], ["O", 0.2601, 0.2228, 0.6032], ["Al", 0.9907, 0.4428, 0.8577], ["O", 0.3938, 0.3427, 0.8417], ["Al", 0.4836, 0.1663, 0.6756], ["Al", 0.7687, 0.5864, 0.8251], ["O", 0.2774, 0.2211, 0.8996], ["Al", 0.6495, 0.0537, 0.9016], ["Al", 0.4472, 0.5978, 0.7672], ["O", 0.5506, 0.0513, 0.7067], ["O", 0.6296, 0.1459, 0.9897], ["O", 0.4789, 0.6409, 0.6347], ["Al", 0.1031, 0.1414, 0.4942], ["Al", 0.0239, 0.9023, 0.7181], ["Al", 0.8583, 0.4281, 0.7487], ["Al", 0.6304, 0.9723, 0.5182], ["O", 0.1169, 0.8304, 0.6812], ["N", 0.7643, 0.4651, 0.9482], ["O", 0.3365, 0.7182, 0.5456], ["Al", 0.8084, 0.2992, 0.5883], ["O", 0.5917, 0.0889, 0.5558], ["Al", 0.2391, 0.3004, 0.6569], ["Al", 0.8582, 0.8647, 0.4875], ["O", 0.2376, 0.6705, 0.6332], ["N", 0.1154, 0.6508, 0.976], ["N", 0.7204, 0.2469, 0.4881], ["Al", 0.7119, 0.7902, 0.8719], ["Al", 0.9684, 0.3619, 0.6608], ["O", 0.9148, 0.9394, 0.6753], ["Al", 0.97, 0.7482, 0.8571], ["Al", 0.1001, 0.5897, 0.6113], ["Al", 0.1692, 0.0993, 0.9198], ["O", 0.9581, 0.856, 0.9684], ["O", 0.4672, 0.5903, 0.825], ["O", 0.5053, 0.5056, 0.4797], ["O", 0.2655, 0.4932, 0.9562], ["Al", 0.6761, 0.7069, 0.5336], ["O", 0.7852, 0.6909, 0.6804], ["O", 0.8271, 0.6644, 0.5542], ["N", 0.2606, 0.957, 0.9343], ["N", 0.7295, 0.7609, 0.4827], ["O", 0.3618, 0.7778, 0.8865], ["O", 0.326, 0.1812, 0.6931], ["O", 0.9443, 0.5196, 0.4812], ["Al", 0.342, 0.5409, 0.6356], ["O", 0.7673, 0.0128, 0.943], ["O", 0.9262, 0.9146, 0.5929], ["N", 0.5069, 0.014, 0.4797], ["O", 0.6177, 0.6282, 0.9774], ["O", 0.8628, 0.1738, 0.5596], ["O", 0.5554, 0.3115, 0.6794], ["O", 0.8761, 0.8511, 0.7411], ["N", 0.1605, 0.6339, 0.4645], ["Al", 0.5509, 0.0453, 0.7619], ["N", 0.5531, 0.8448, 0.5482], ["Al", 0.8056, 0.8758, 0.789], ["Al", 0.0843, 0.266, 0.7942], ["O", 0.4898, 0.0477, 0.9237], ["Al", 0.0879, 0.9765, 0.8091], ["N", 0.663, 0.3959, 0.8283], ["O", 0.0252, 0.4824, 0.9117], ["O", 0.5265, 0.1999, 0.7807], ["Al", 0.6471, 0.5576, 0.9246], ["O", 0.2056, 0.4513, 0.6166], ["Al", 0.4077, 0.44, 0.944], ["Al", 0.926, 0.0173, 0.5505], ["N", 0.4584, 0.4202, 0.7626], ["O", 0.746, 0.7555, 0.8192], ["O", 0.6242, 0.832, 0.6776], ["O", 0.0859, 0.084, 0.5463], ["O", 0.6804, 0.9719, 0.7806], ["O", 0.9508, 0.2912, 0.9671], ["N", 0.3432, 0.0112, 0.5478], ["Al", 0.9002, 0.3888, 0.9297], ["Al", 0.3892, 0.6258, 0.8727], ["O", 0.9262, 0.5929, 0.8451], ["O", 0.322, 0.8222, 0.4688], ["O", 0.7906, 0.9869, 0.5156], ["Al", 0.2124, 0.0636, 0.5809], ["Al", 0.4395, 0.8957, 0.9196], ["Al", 0.6104, 0.2368, 0.5326], ["Al", 0.3098, 0.8641, 0.746], ["Al", 0.9329, 0.5433, 0.535], ["Al", 0.5188, 0.4483, 0.8487], ["O", 0.5817, 0.6086, 0.5632], ["O", 0.8274, 0.2887, 0.6432], ["O", 0.02, 0.1254, 0.818], ["O", 0.9708, 0.3341, 0.7663], ["Al", 0.4427, 0.1977, 0.9154], ["O", 0.9629, 0.8689, 0.8172], ["Al", 0.9595, 0.7614, 0.5664], ["N", 0.494, 0.5158, 0.9038], ["Al", 0.4714, 0.4327, 0.7058], ["Al", 0.2929, 0.3729, 0.5768], ["O", 0.491, 0.0634, 0.6337]]}, "structure_after_r2scan": {"lattice_angstrom": [[10.99, 0.0, 0.0], [0.0, 10.99, 0.0], [0.0, 0.0, 32.028]], "sites_fractional": [["Si", 0.9865, 0.9807, 0.4203], ["Si", 0.2714, 0.2505, 0.4279], ["Si", 0.0308, 0.5477, 0.4422], ["Si", 0.2422, 0.7338, 0.4355], ["Si", 0.5434, 0.0446, 0.4276], ["Si", 0.6995, 0.2049, 0.4353], ["Si", 0.5182, 0.5173, 0.428], ["Si", 0.7197, 0.725, 0.429], ["Ge", 0.1117, 0.3745, 0.3959], ["Si", 0.3844, 0.1217, 0.3842], ["Ge", 0.1327, 0.8623, 0.3845], ["Si", 0.3705, 0.6248, 0.3867], ["Ge", 0.6259, 0.364, 0.388], ["Si", 0.8656, 0.1334, 0.3884], ["Ge", 0.6221, 0.8787, 0.3865], ["Si", 0.8865, 0.6318, 0.3904], ["Si", 0.9956, 0.2531, 0.3463], ["Ge", 0.2535, 0.9983, 0.3431], ["Si", 0.9991, 0.7475, 0.3424], ["Ge", 0.2439, 0.494, 0.346], ["Si", 0.4998, 0.2509, 0.342], ["Ge", 0.7523, 0.0023, 0.343], ["Si", 0.4952, 0.7498, 0.3442], ["Ge", 0.7578, 0.4997, 0.3465], ["Si", 0.1236, 0.1264, 0.3003], ["Si", 0.3764, 0.3736, 0.3003], ["Si", 0.1236, 0.6264, 0.3003], ["Si", 0.3764, 0.8736, 0.3003], ["Si", 0.6236, 0.1264, 0.3003], ["Si", 0.8764, 0.3736, 0.3003], ["Si", 0.6236, 0.6264, 0.3003], ["Si", 0.8764, 0.8736, 0.3003], ["Si", 0.9986, 0.0014, 0.2583], ["Si", 0.2514, 0.2486, 0.2583], ["Si", 0.9986, 0.5014, 0.2583], ["Si", 0.2514, 0.7486, 0.2583], ["Si", 0.4986, 0.0014, 0.2583], ["Si", 0.7514, 0.2486, 0.2583], ["Si", 0.4986, 0.5014, 0.2583], ["Si", 0.7514, 0.7486, 0.2583], ["Ge", 0.1236, 0.3736, 0.2154], ["Si", 0.3764, 0.1264, 0.2154], ["Ge", 0.1236, 0.8736, 0.2154], ["Si", 0.3764, 0.6264, 0.2154], ["Ge", 0.6236, 0.3736, 0.2154], ["Si", 0.8764, 0.1264, 0.2154], ["Ge", 0.6236, 0.8736, 0.2154], ["Si", 0.8764, 0.6264, 0.2154], ["Si", 0.9986, 0.2486, 0.1716], ["Ge", 0.2514, 0.0014, 0.1716], ["Si", 0.9986, 0.7486, 0.1716], ["Ge", 0.2514, 0.5014, 0.1716], ["Si", 0.4986, 0.2486, 0.1716], ["Ge", 0.7514, 0.0014, 0.1716], ["Si", 0.4986, 0.7486, 0.1716], ["Ge", 0.7514, 0.5014, 0.1716], ["Si", 0.1236, 0.1264, 0.1287], ["Si", 0.3764, 0.3736, 0.1287], ["Si", 0.1236, 0.6264, 0.1287], ["Si", 0.3764, 0.8736, 0.1287], ["Si", 0.6236, 0.1264, 0.1287], ["Si", 0.8764, 0.3736, 0.1287], ["Si", 0.6236, 0.6264, 0.1287], ["Si", 0.8764, 0.8736, 0.1287], ["Si", 0.9998, 0.9989, 0.0869], ["Si", 0.253, 0.2479, 0.085], ["Si", 0.9941, 0.5024, 0.0859], ["Si", 0.2524, 0.7526, 0.0871], ["Si", 0.4978, 0.9982, 0.0855], ["Si", 0.7527, 0.2502, 0.0863], ["Si", 0.4953, 0.503, 0.0875], ["Si", 0.7524, 0.7505, 0.0861], ["Ge", 0.1181, 0.3728, 0.0436], ["Si", 0.3749, 0.1176, 0.0409], ["Ge", 0.1251, 0.8733, 0.0438], ["Si", 0.3768, 0.6312, 0.0438], ["Ge", 0.6179, 0.3753, 0.0456], ["Si", 0.8842, 0.1278, 0.0439], ["Ge", 0.6262, 0.872, 0.0416], ["Si", 0.8776, 0.6353, 0.0411], ["Si", 0.0249, 0.2241, 0.9994], ["Ge", 0.2307, 0.0054, 0.9931], ["Si", 0.0113, 0.7531, 0.9979], ["Ge", 0.2057, 0.5455, 0.0062], ["Si", 0.5122, 0.2358, 0.003], ["Ge", 0.7304, 0.0326, 0.0002], ["Si", 0.5156, 0.7332, 0.9994], ["Ge", 0.7353, 0.5114, 0.0012], ["O", 0.9726, 0.8561, 0.5198], ["O", 0.3416, 0.8749, 0.6903], ["O", 0.3233, 0.426, 0.6761], ["Al", 0.4714, 0.9861, 0.5821], ["O", 0.8692, 0.3975, 0.5496], ["Al", 0.5757, 0.4724, 0.5955], ["O", 0.7044, 0.3343, 0.7343], ["O", 0.365, 0.3558, 0.4411], ["O", 0.5924, 0.8946, 0.8875], ["Al", 0.4587, 0.7203, 0.5815], ["Al", 0.6006, 0.6478, 0.6695], ["O", 0.451, 0.2597, 0.5164], ["N", 0.4431, 0.2978, 0.961], ["Al", 0.2052, 0.6008, 0.5215], ["O", 0.8833, 0.8832, 0.434], ["Al", 0.203, 0.8521, 0.8895], ["O", 0.2435, 0.5335, 0.8796], ["N", 0.2661, 0.4451, 0.525], ["O", 0.0609, 0.0242, 0.46], ["O", 0.5173, 0.5826, 0.7138], ["O", 0.2532, 0.1708, 0.4745], ["O", 0.7607, 0.1074, 0.8641], ["O", 0.9636, 0.4943, 0.6292], ["Al", 0.8323, 0.56, 0.6528], ["O", 0.2274, 0.2163, 0.774], ["O", 0.3731, 0.9954, 0.7622], ["O", 0.8493, 0.8304, 0.8888], ["O", 0.5774, 0.2143, 0.8894], ["Al", 0.3871, 0.1122, 0.5036], ["Al", 0.7025, 0.3588, 0.6767], ["Al", 0.7074, 0.2725, 0.8626], ["O", 0.4104, 0.8539, 0.6157], ["O", 0.6228, 0.6179, 0.4195], ["Al", 0.3774, 0.8522, 0.5164], ["N", 0.6729, 0.4989, 0.6437], ["Al", 0.9181, 0.1547, 0.8644], ["Al", 0.0092, 0.8812, 0.6338], ["N", 0.8681, 0.3185, 0.8752], ["O", 0.1739, 0.9412, 0.8469], ["O", 0.3337, 0.7163, 0.761], ["O", 0.9962, 0.0609, 0.9031], ["N", 0.0633, 0.6183, 0.5525], ["Al", 0.7773, 0.8403, 0.6895], ["O", 0.999, 0.2564, 0.4841], ["O", 0.9893, 0.7246, 0.6189], ["Al", 0.8665, 0.276, 0.51], ["Al", 0.235, 0.3658, 0.8669], ["O", 0.6452, 0.3323, 0.5737], ["N", 0.1278, 0.1313, 0.9766], ["N", 0.1049, 0.363, 0.8355], ["O", 0.6867, 0.6326, 0.8782], ["Al", 0.2532, 0.092, 0.7386], ["Al", 0.8972, 0.9418, 0.9264], ["O", 0.083, 0.277, 0.6717], ["Al", 0.133, 0.5866, 0.9213], ["Al", 0.5963, 0.3382, 0.7749], ["O", 0.7884, 0.5402, 0.7747], ["Al", 0.3912, 0.4003, 0.4932], ["Al", 0.4842, 0.9213, 0.667], ["Al", 0.3688, 0.2868, 0.7881], ["O", 0.8639, 0.4465, 0.695], ["O", 0.1627, 0.9449, 0.6157], ["N", 0.1354, 0.9639, 0.7512], ["Al", 0.2474, 0.8274, 0.6463], ["O", 0.4192, 0.4298, 0.5988], ["O", 0.4547, 0.8054, 0.962], ["O", 0.0924, 0.7312, 0.8891], ["O", 0.2506, 0.2202, 0.601], ["Al", 0.9791, 0.4441, 0.8572], ["O", 0.3775, 0.3435, 0.8406], ["Al", 0.47, 0.1589, 0.675], ["Al", 0.7584, 0.5868, 0.8244], ["O", 0.2645, 0.222, 0.8994], ["Al", 0.6372, 0.0531, 0.9016], ["Al", 0.4302, 0.5924, 0.7661], ["O", 0.5368, 0.0445, 0.7059], ["O", 0.6246, 0.1492, 0.9875], ["O", 0.469, 0.6348, 0.6327], ["Al", 0.0985, 0.1412, 0.4924], ["Al", 0.0099, 0.8989, 0.7161], ["Al", 0.8435, 0.4163, 0.7491], ["Al", 0.6224, 0.9695, 0.517], ["O", 0.1062, 0.8315, 0.6795], ["N", 0.7548, 0.4678, 0.947], ["O", 0.3287, 0.7124, 0.5438], ["Al", 0.7998, 0.2954, 0.5866], ["O", 0.5844, 0.0849, 0.5549], ["Al", 0.2294, 0.2944, 0.6548], ["Al", 0.8506, 0.8579, 0.4861], ["O", 0.2293, 0.6674, 0.6321], ["N", 0.1088, 0.6519, 0.9753], ["N", 0.715, 0.246, 0.4867], ["Al", 0.6996, 0.7912, 0.8704], ["Al", 0.9581, 0.3579, 0.6603], ["O", 0.9024, 0.9349, 0.6728], ["Al", 0.9591, 0.7499, 0.8566], ["Al", 0.0897, 0.5912, 0.6095], ["Al", 0.1573, 0.1015, 0.9208], ["O", 0.9509, 0.8531, 0.9668], ["O", 0.451, 0.5887, 0.8236], ["O", 0.5045, 0.5044, 0.478], ["O", 0.2566, 0.4941, 0.9546], ["Al", 0.6683, 0.7036, 0.5322], ["O", 0.7763, 0.6865, 0.677], ["O", 0.8207, 0.6639, 0.5521], ["N", 0.2494, 0.9588, 0.9331], ["N", 0.7219, 0.7535, 0.4807], ["O", 0.3507, 0.7792, 0.8856], ["O", 0.3123, 0.1748, 0.6916], ["O", 0.9366, 0.5142, 0.4793], ["Al", 0.3304, 0.5366, 0.6334], ["O", 0.7569, 0.0106, 0.9427], ["O", 0.9165, 0.9181, 0.5904], ["N", 0.5025, 0.0143, 0.4781], ["O", 0.6058, 0.627, 0.9766], ["O", 0.8543, 0.1717, 0.557], ["O", 0.5417, 0.3035, 0.6785], ["O", 0.8618, 0.8471, 0.739], ["N", 0.1535, 0.6304, 0.4616], ["Al", 0.535, 0.0404, 0.7612], ["N", 0.5448, 0.8403, 0.5458], ["Al", 0.7926, 0.8733, 0.7872], ["Al", 0.0707, 0.2613, 0.7939], ["O", 0.4784, 0.0477, 0.9239], ["Al", 0.0736, 0.9736, 0.8075], ["N", 0.6471, 0.393, 0.8274], ["O", 0.0149, 0.4814, 0.9111], ["O", 0.5079, 0.1952, 0.7798], ["Al", 0.6364, 0.5593, 0.9236], ["O", 0.194, 0.4504, 0.6134], ["Al", 0.401, 0.4436, 0.9449], ["Al", 0.9183, 0.0165, 0.5479], ["N", 0.4419, 0.4158, 0.7612], ["O", 0.7325, 0.7537, 0.8174], ["O", 0.6126, 0.8253, 0.6759], ["O", 0.0793, 0.0832, 0.5442], ["O", 0.6662, 0.9686, 0.7793], ["O", 0.9418, 0.2877, 0.9648], ["N", 0.3356, 0.0072, 0.5458], ["Al", 0.8887, 0.3883, 0.9289], ["Al", 0.3759, 0.6265, 0.872], ["O", 0.9153, 0.5948, 0.8447], ["O", 0.3202, 0.8178, 0.4669], ["O", 0.7825, 0.9817, 0.5132], ["Al", 0.2051, 0.0618, 0.579], ["Al", 0.427, 0.8966, 0.9191], ["Al", 0.605, 0.2321, 0.5312], ["Al", 0.2936, 0.859, 0.7439], ["Al", 0.9249, 0.5413, 0.5332], ["Al", 0.5039, 0.4476, 0.848], ["O", 0.5753, 0.6047, 0.5622], ["O", 0.8175, 0.2848, 0.6415], ["O", 0.0068, 0.1223, 0.8177], ["O", 0.9582, 0.321, 0.7633], ["Al", 0.4304, 0.1975, 0.9154], ["O", 0.9488, 0.8662, 0.8151], ["Al", 0.9561, 0.7604, 0.5642], ["N", 0.4825, 0.5169, 0.9026], ["Al", 0.4582, 0.4274, 0.7044], ["Al", 0.2817, 0.371, 0.5744], ["O", 0.481, 0.0589, 0.6323]]}, "definitions": "The barrier for holes is the channel's valence edge less the insulator's, and that for electrons is the insulator's conduction edge less the channel's. By our own rule, the glass's valence edge passes over one filled level for every 20 anions, which in oxides usually puts it 0.2 to 0.7 eV under the highest, and with nitrogen can put it further. Its conduction edge passes over up to as many empty levels that are spread over fewer than ten atoms.", "notes_on_the_results": {"why_null": "On silicon, melts by this potential put the conduction edges of Al₂O₃, AlN and ZrO₂ 0.9 to 1.7 eV below those from internal photoemission. Si₃Ge wasn't compared, but its faces are mostly silicon, so its barriers are left null too where the cations are mostly Al or mostly Zr."}, "run_times": ["r²SCAN and HSE06 on the channel's crystal in our DFT code (8 atoms): 120 s on 16 vCPUs (Intel Xeon).", "melt, quench and vibrations of the glass with PET-MAD, 6 runs (130 atoms): 1,934 to 3,005 s each on 4 vCPUs (AMD EPYC).", "r²SCAN relaxation of the glass in our DFT code, 6 runs (130 atoms): 76 to 394 s each on 16 vCPUs (AMD EPYC, Intel Xeon).", "levels of the glass in our DFT code, once with HSE06 and twice with dielectric-dependent PBE0, 6 runs (130 atoms): 138 to 437 s each on 16 vCPUs (AMD EPYC, Intel Xeon).", "melt and quench of the insulator on the channel with PET-MAD, 10 runs (249 atoms): 791 to 1,644 s each on 16 vCPUs (AMD EPYC, Intel Xeon).", "r²SCAN relaxation of the stack in our DFT code, 10 runs (249 atoms): 102 to 344 s each on 16 vCPUs (AMD EPYC, Intel Xeon)."]}